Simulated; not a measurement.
{"formula": "La2Si3O9", "space_group": "C2/m", "property": "band gap under pressure", "method": {"name": "r²SCAN, from cells of slightly less and more volume with the shape and atoms relaxed, at 0 K", "program": "dft", "known_error": "In our tests of r²SCAN on nine mostly stiff crystals without moments, the gap's dE/d ln V was on average 1.0 eV from the measured one and its dE/dP 7 meV per GPa, though a soft crystal's error per GPa can be many times that."}, "notes": ["The remaining notes are on the crystal's structure and ground state.", "The gap in r²SCAN is typically 20 to 30% too narrow, by our tests."], "caution": "The crystal's structure or ground state is in some doubt; see the notes after the results.", "values": {"gap_slope_with_pressure_meV_per_GPa": 26.5, "gap_slope_with_log_volume_eV": -4.31, "least_direct_gap_slope_with_log_volume_eV": -4.31, "hydrostatic_bulk_modulus_GPa": 163}, "structure": {"cell": {"a": 16.622, "b": 5.489, "c": 7.393, "beta": 111.34}, "sites": [["La", "4i", 0.1135, 0, 0.7141], ["La", "4i", 0.2102, 0, 0.3297], ["Si", "4g", 0, 0.2367, 0], ["Si", "4i", 0.3314, 0, 0.9566], ["Si", "4i", 0.4316, 0, 0.5732], ["O", "4h", 0, 0.2976, 0.5], ["O", "4i", 0.0222, 0, 0.1703], ["O", "4i", 0.2635, 0, 0.7374], ["O", "4i", 0.2877, 0, 0.1154], ["O", "4i", 0.4762, 0, 0.8238], ["O", "8j", 0.1083, 0.254, 0.0135], ["O", "8j", 0.1436, 0.2792, 0.4876]], "relaxed_in": "r²SCAN", "starting_structure": "a calculated one from the Alexandria database"}, "ground_state": {"method": "r²SCAN", "program": "dft", "energy_above_hull_meV_per_atom": 72, "band_gap_eV": 5.13, "magnetic_order": "none"}, "notes_on_the_results": {"notes": ["With 2% less and more volume (steps of 0.02 in ln V), and the shape and atoms relaxed, the pressure changes by +3.44 and −3.06 GPa, which is a bulk modulus of 163 GPa. Each 1% of volume changes a by 0.18%, b by 0.28% and c by 0.43%, and the angles too.", "The r²SCAN gap changes by +83 meV when squeezed and by −89 meV when stretched, so dE/d ln V is −4.31 eV and dE/dP is 26.5 meV per GPa.", "The gap stays direct, so the least direct gap has nearly the same slope.", "The remaining notes are on the crystal's structure and ground state.", "Another structure of this formula, one from the Materials Project in space group P6_3/m, lies 29 meV per atom below the crystal."]}, "run_times": {"this_property": ["r²SCAN relaxation in a fixed cell, 9 runs (28 atoms, 135 k-points): from 21 s (3 steps) to 38 s (6 steps) on 16 vCPUs (AMD EPYC), summing to 4.2 min.", "r²SCAN single point with band energies, 3 runs (28 atoms, 36 k-points): from 10 s (bands at 41 k-points) to 10 s (bands at 49 k-points) on 16 vCPUs (AMD EPYC), summing to 30 s.", "Together these used 76 vCPU-minutes."]}}